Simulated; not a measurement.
{"formula": "MgHgS2", "space_group": "Pna2_1", "property": "phonon spectrum", "method": {"name": "harmonic phonons by finite displacements in r²SCAN", "program": "The DFT code for the forces and phonopy 4.13 for the dynamical matrices, with our own scripts for the force constants, their interpolation and the sums", "known_error": "In our tests of r²SCAN on insulators without moments, the highest optical frequency at Γ, without any longitudinal shift, was typically 1.3% from the measured one (91 crystals) and the entropy at 298 K 1.2% (62), with nine in ten within about 6 and 4%, but one soft polar mode was 30% too low. Those tests had phonopy's usual interpolation, and not this one, which hasn't been tested against measurement. It's least sure for the softest sound waves, which it can make too stiff or too soft, and so for the displacements, above all in layers, chains or molecules."}, "notes": ["The force constants are from frozen waves at 8 distinct wavevectors, on a superlattice that is at least 13 Å across.", "The LO–TO splitting is from Born charges and ε∞ found by perturbation theory with r²SCAN.", "The optical frequencies at Γ are without the shift of the longitudinal modes.", "The sums over the modes are given whether or not the crystal survives to each temperature, and leave out anharmonicity and thermal expansion.", "An instability between the calculated wavevectors could be missed, as could a weak one to a uniform strain.", "The Debye temperature is that of a Debye spectrum with the same mean frequency, and can lie far from the usual one, which rests on the sound waves.", "Wavevectors q are in the reciprocal axes of the conventional cell.", "The values leave out spin–orbit coupling.", "The remaining notes are on the crystal's structure and ground state.", "The gap in r²SCAN is typically 20 to 30% too narrow, by our tests."], "structure": {"cell": {"a": 7.107, "b": 8.167, "c": 6.687}, "sites": [["Mg", "4a", 0.0837, 0.1247, 0], ["Hg", "4a", 0.0874, 0.624, 0.0017], ["S", "4a", 0.0745, 0.1175, 0.3661], ["S", "4a", 0.0894, 0.6334, 0.3859]], "relaxed_in": "r²SCAN", "starting_structure": "a calculated one from the Alexandria database"}, "values": {"has_imaginary_modes": false, "highest_frequency_cm-1": 391, "optical_frequencies_at_gamma_cm-1": [28, 31, 32, 37, 39, 43, 52, 53, 57, 78, 86, 105, 105, 114, 152, 153, 184, 186, 197, 202, 210, 224, 233, 235, 241, 243, 248, 251, 263, 267, 269, 281, 283, 310, 317, 327, 332, 335, 338, 340, 346, 348, 348, 349, 353], "highest_longitudinal_frequency_at_gamma_cm-1": 391, "frequencies_at_zone_boundary_cm-1": {"q = (1/2, 0, 0)": [25, 25, 28, 28, 33, 33, 42, 42, 49, 49, 51, 51, 101, 101, 108, 108, 127, 127, 171, 171, 189, 189, 196, 196, 234, 234, 238, 238, 247, 247, 259, 259, 270, 270, 283, 283, 318, 318, 324, 324, 336, 336, 346, 346, 349, 349, 372, 372], "q = (0, 0, 1/2)": [25, 25, 26, 26, 32, 32, 36, 36, 49, 49, 52, 52, 96, 96, 100, 100, 134, 134, 169, 169, 193, 193, 207, 207, 230, 230, 234, 234, 245, 245, 261, 261, 270, 270, 285, 285, 329, 329, 331, 331, 333, 333, 346, 346, 350, 350, 365, 365], "q = (0, 1/2, 1/2)": [26, 26, 31, 31, 34, 34, 48, 48, 50, 50, 59, 59, 101, 101, 111, 111, 134, 134, 174, 174, 197, 197, 198, 198, 226, 226, 240, 240, 246, 246, 257, 257, 271, 271, 280, 280, 326, 326, 327, 327, 344, 344, 347, 347, 354, 354, 361, 361], "q = (1/2, 0, 1/2)": [26, 26, 26, 26, 39, 39, 39, 39, 50, 50, 50, 50, 102, 102, 102, 102, 159, 159, 159, 159, 194, 194, 194, 194, 228, 228, 228, 228, 251, 251, 251, 251, 280, 280, 280, 280, 329, 329, 329, 329, 344, 344, 344, 344, 356, 356, 356, 356], "q = (0, 1/2, 0)": [27, 27, 28, 28, 40, 40, 45, 45, 51, 51, 60, 60, 97, 97, 107, 107, 125, 125, 178, 178, 195, 195, 199, 199, 226, 226, 245, 245, 250, 250, 261, 261, 265, 265, 278, 278, 320, 320, 327, 327, 337, 337, 346, 346, 349, 349, 372, 372], "q = (1/2, 1/2, 1/2)": [28, 28, 29, 29, 41, 41, 41, 41, 55, 55, 56, 56, 105, 105, 108, 108, 159, 159, 163, 163, 196, 196, 200, 200, 224, 224, 235, 235, 247, 247, 254, 254, 270, 270, 270, 270, 337, 337, 340, 340, 346, 346, 347, 347, 348, 348, 350, 350], "q = (1/2, 1/2, 0)": [30, 30, 31, 31, 36, 36, 48, 48, 51, 51, 59, 59, 106, 106, 108, 108, 136, 136, 170, 170, 191, 191, 194, 194, 239, 239, 239, 239, 250, 250, 254, 254, 269, 269, 274, 274, 319, 319, 321, 321, 346, 346, 347, 347, 354, 354, 363, 363]}, "dispersion_cm-1": {"(ζ, 0, 0)": {"ζ = 0": [0, 0, 0, 28, 31, 32, 37, 39, 43, 52, 53, 57, 86, 89, 105, 105, 114, 152, 153, 184, 186, 198, 202, 210, 224, 233, 238, 241, 248, 251, 263, 267, 267, 269, 281, 285, 310, 317, 327, 332, 335, 339, 340, 346, 348, 349, 349, 391], "ζ = 1/4*": [19, 20, 28, 31, 32, 37, 40, 41, 41, 51, 52, 54, 93, 96, 105, 106, 112, 147, 159, 185, 188, 190, 196, 202, 223, 234, 239, 242, 248, 250, 261, 263, 268, 271, 280, 285, 313, 318, 322, 329, 335, 337, 346, 347, 349, 349, 354, 385], "ζ = 1/2": [25, 25, 28, 28, 33, 33, 42, 42, 49, 49, 51, 51, 101, 101, 108, 108, 127, 127, 171, 171, 189, 189, 196, 196, 234, 234, 238, 238, 247, 247, 259, 259, 270, 270, 283, 283, 318, 318, 324, 324, 336, 336, 346, 346, 349, 349, 372, 372]}, "(0, ζ, 0)": {"ζ = 0": [0, 0, 0, 28, 31, 32, 37, 39, 44, 52, 53, 57, 78, 86, 105, 112, 114, 152, 153, 186, 194, 197, 202, 210, 224, 233, 235, 241, 243, 248, 258, 263, 267, 269, 282, 283, 310, 327, 331, 335, 337, 338, 340, 346, 348, 349, 353, 381], "ζ = 1/4*": [17, 18, 28, 32, 36, 37, 41, 44, 47, 50, 52, 58, 85, 92, 105, 113, 114, 142, 164, 185, 193, 194, 202, 205, 225, 226, 242, 243, 245, 251, 256, 262, 267, 268, 280, 281, 315, 325, 326, 330, 337, 339, 345, 347, 349, 349, 359, 379], "ζ = 1/2": [27, 27, 28, 28, 40, 40, 45, 45, 51, 51, 60, 60, 97, 97, 107, 107, 125, 125, 178, 178, 195, 195, 199, 199, 226, 226, 245, 245, 250, 250, 261, 261, 265, 265, 278, 278, 320, 320, 327, 327, 337, 337, 346, 346, 349, 349, 372, 372]}, "(0, 0, ζ)": {"ζ = 0": [0, 0, 0, 28, 31, 32, 38, 39, 43, 52, 53, 57, 78, 93, 105, 108, 114, 152, 153, 184, 190, 197, 202, 210, 224, 233, 235, 243, 248, 251, 258, 263, 268, 269, 281, 283, 317, 324, 327, 331, 335, 338, 340, 348, 349, 349, 353, 383], "ζ = 1/4*": [17, 18, 27, 28, 33, 35, 39, 40, 48, 49, 52, 53, 85, 96, 103, 104, 112, 150, 162, 179, 192, 194, 204, 206, 225, 232, 234, 243, 247, 250, 253, 264, 271, 273, 274, 287, 320, 326, 329, 334, 335, 337, 346, 347, 348, 349, 352, 378], "ζ = 1/2": [25, 25, 26, 26, 32, 32, 36, 36, 49, 49, 52, 52, 96, 96, 100, 100, 134, 134, 169, 169, 193, 193, 207, 207, 230, 230, 234, 234, 245, 245, 261, 261, 270, 270, 285, 285, 329, 329, 331, 331, 333, 333, 346, 346, 350, 350, 365, 365]}}, "density_of_states": {"bin_width_cm-1": 20, "percent_of_modes": [0, 13, 11, 0, 2, 7, 2, 2, 3, 7, 2, 7, 9, 8, 2, 1, 9, 13, 2, 0]}, "mean_frequency_cm-1": 197, "mean_frequency_by_element_cm-1": {"Mg": 256, "Hg": 56, "S": 237}, "debye_temperature_of_the_mean_frequency_K": 377, "widest_gap_cm-1": 21, "branch_groups": [{"branches": 12, "range_cm-1": [0, 62], "kinetic_energy_percent": {"Hg": 88}}, {"branches": 12, "range_cm-1": [79, 210], "kinetic_energy_percent": {"S": 55, "Mg": 36}}, {"branches": 12, "range_cm-1": [223, 289], "kinetic_energy_percent": {"S": 92}}, {"branches": 12, "range_cm-1": [310, 391], "kinetic_energy_percent": {"Mg": 56, "S": 44}}], "zero_point_energy_meV_per_atom": 36.6, "vibrational_free_energy_meV_per_atom": {"50 K": 35, "100 K": 30, "200 K": 9, "298 K": -22, "600 K": -159, "1000 K": -399}, "vibrational_entropy_J_per_K_mol_atoms": {"50 K": 6.7, "100 K": 14.0, "200 K": 25.9, "298 K": 34.6, "600 K": 51.1, "1000 K": 63.7}, "isochoric_heat_capacity_J_per_K_mol_atoms": {"50 K": 7.7, "100 K": 13.7, "200 K": 20.4, "298 K": 22.7, "600 K": 24.3, "1000 K": 24.7}, "isochoric_specific_heat_at_298_K_J_per_g_K": 0.314, "mean_on_site_force_constant_N_per_m": {"Mg": 109, "Hg": 68, "S": 119}, "rms_displacement_along_one_axis_at_298_K_Å": {"Mg": 0.123, "Hg": 0.163, "S": 0.12}, "rms_displacement_along_one_axis_at_0_K_Å": {"Mg": 0.061, "Hg": 0.046, "S": 0.054}, "rms_displacement_by_axis_at_298_K_Å": {"Mg": {"a": 0.121, "b": 0.122, "c": 0.125}, "Hg": {"a": 0.163, "b": 0.163, "c": 0.164}, "S": {"a": 0.12, "b": 0.12, "c": 0.12}}}, "ground_state": {"method": "r²SCAN", "program": "dft", "energy_above_hull_meV_per_atom": 35, "magnetic_order": "none"}, "notes_on_the_results": {"notes": ["For the interpolation, each force constant, apart from the dipoles' part, which is summed by Ewald's method, is shared among its pair's periodic images, with weights that fall as the seventh power of their distance, and the shares are then adjusted to meet Born and Huang's conditions of rotational invariance and zero stress. That leaves the modes at the superlattice's own wavevectors as they were calculated.", "The zone's boundary is listed only where a wave doubles the cell. The softest mode there has 89% of its kinetic energy on Hg. Hg moves furthest.", "The dispersion's lines are in the reciprocal axes of the conventional cell, and run from Γ up to the wave that doubles the primitive cell. A point with * is interpolated, which is least sure for the lowest branches, and can make a real mode imaginary, or an imaginary one real. At ζ = 0 the longitudinal modes have their shift for that direction."]}, "run_times": {"this_property": ["r²SCAN single point (16 atoms, 64 k-points): 26 s on 4 vCPUs (Intel Xeon).", "r²SCAN single point, 110 runs: from 8 s (16 atoms, 64 k-points) to 52 s (32 atoms, 32 k-points) on 16 vCPUs, summing to 51 min.", "r²SCAN DFPT permittivity and Born charges with their ground state (16 atoms, 48 k-points, 150-point k-mesh for the density and further k-points of its own for the field's response): 99 s on 16 vCPUs (Intel Xeon).", "phonopy, phonon spectrum and thermal properties from given force constants (16 atoms): 4 s on 4 vCPUs (Intel Xeon).", "phonopy, phonon spectrum and thermal properties from given force constants (16 atoms): 9 s on 1 vCPU (Intel Xeon).", "phonopy, phonon density of states from given force constants (16 atoms): 2 s on 1 vCPU (Intel Xeon).", "phonopy, phonon dispersion from given force constants (16 atoms): 1 s on 1 vCPU (Intel Xeon).", "Together these used 14 vCPU-hours."]}}